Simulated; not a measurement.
{"formula": "Ti6PdAu", "space_group": "Pm-3", "property": "magnetic moments under pressure", "method": {"name": "r²SCAN, from cells of slightly less and more volume with the shape and atoms relaxed, at 0 K", "program": "dft", "known_error": "In our tests of r²SCAN on three strongly magnetic metals, the net moment's fall with pressure was within 12% of the measured one in two of them, but three times too small in YFe₂, and in 29 crystals whose d ln m/d ln V was 1 or more, another meta-GGA found no magnetic order in half, and typically differed by a factor of two in the rest."}, "notes": ["The values leave out spin–orbit coupling."], "caution": "The crystal's structure or ground state is in some doubt; see the notes after the results.", "structure": {"cell": {"a": 5.071}, "sites": [["Ti", "6f", 0.2511, 0, 0.5], ["Pd", "1a", 0, 0, 0], ["Au", "1b", 0.5, 0.5, 0.5]], "relaxed_in": "r²SCAN", "starting_structure": "a calculated one from the Open Quantum Materials Database"}, "values": {"log_moment_slope_with_log_volume": 3.72, "hydrostatic_bulk_modulus_GPa": 141}, "ground_state": {"method": "r²SCAN", "program": "dft", "energy_above_hull_meV_per_atom": 1, "magnetic_order": "antiferromagnetic"}, "notes_on_the_results": {"notes": ["With 2% less and more volume (steps of 0.02 in ln V), and the shape and atoms relaxed, in the same magnetic order, the pressure changes by +2.95 and −2.71 GPa, which is a bulk modulus of 141 GPa.", "The integral of the spin density's size, which is 0.32 μB per atom, changes by −7.59% when squeezed and by +7.28% when stretched, so d ln m/d ln V is 3.72.", "The remaining notes are on the crystal's structure and ground state.", "DFT often gives a metal weak moments that the real one lacks, so this one's may not be real."]}, "run_times": {"this_property": ["r²SCAN relaxation in a fixed cell, 5 runs (16 atoms, 7×7×7 k-mesh, spin-polarised): from 32 s (1 step) to 71 s (3 steps) on 16 vCPUs (AMD EPYC), summing to 4.3 min."]}}